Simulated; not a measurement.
{"formula": "Ba3PdIn3", "space_group": "C2/m", "property": "orbital make-up of the electronic states", "method": {"name": "r²SCAN, with Löwdin's projections of the states", "program": "our DFT code", "known_error": "In our tests on 61 crystals, our DFT code and VASP agreed within 0.05 eV on a centre and 1 point on a share nine times in ten, but another choice of orbitals often changes a share by 10 to 60% of itself, and typically moves a centre by 0.1 eV, or by 0.3 for an early metal's d and 0.7 for a metal's p."}, "notes": ["Our DFT code projects the states on free atoms' orbitals, made orthogonal by Löwdin's method, and our own script averages over energy, so counts and shares are approximate.", "A shell's centre is the mean energy of the middle 80% of its filled states, over all its element's atoms, and its marks are the means around their 10% and 90% points. Its count includes its share of the bonds, so a formally empty shell has one too.", "Energies are from the Fermi level, and states are counted down to −12 eV, or −17 for Ba 5p, In 5s and In 5p. A shell may have gaps between its marks, so its centre is a mean and needn't be a level. Weight in a distant band can pull a mark far out, and the centre too.", "Densities of states are of both spins, and are converged to about 5%, except beside narrow peaks and in dips. Those at the Fermi level are averaged over about 0.1 eV, so beside a steep edge they take in its tail.", "The rest of the states lies in shells that aren't named, such as most elements' outer s, or in no orbital, as between the atoms. Most metals' empty p shells aren't projected on, so their neighbours' counts and shares take in part of that weight.", "The empty d shell of Ba is projected on for the shares, and not for the counts.", "The d shell of Ba is wide enough to take in part of the neighbours' states, so its weight at the Fermi level can be too high.", "These states are calculated without spin–orbit coupling, which would split Ba 5p and In 5p."], "values": {"filled_shells": {"Ba 5p": {"electrons_per_atom": 6.0, "centre_eV": -14.12, "lower_mark_eV": -14.5, "upper_mark_eV": -13.9}, "Pd 4d": {"electrons_per_atom": 9.5, "centre_eV": -2.86, "lower_mark_eV": -3.6, "upper_mark_eV": -2.2}, "In 5s": {"electrons_per_atom": 1.5, "centre_eV": -5.14, "lower_mark_eV": -6.7, "upper_mark_eV": -2.2}, "In 5p": {"electrons_per_atom": 2.6, "centre_eV": -1.45, "lower_mark_eV": -5.9, "upper_mark_eV": -0.2}}, "states_at_the_fermi_level_per_eV_per_atom": 0.75, "mean_states_per_eV_per_atom_in_ranges_from_the_fermi_level": {"−1.5 to 0 eV": 0.68, "−0.3 to 0 eV": 0.66, "0 to 0.3 eV": 0.72, "0 to 1.5 eV": 0.82}, "shares_at_the_fermi_level_percent": {"In 5p": 50, "Ba 5d": 36, "Pd 4d": 5, "In 5s": 2, "the rest": 8}, "states_at_the_fermi_level_per_eV_per_atom_of_its_element": {"Ba 5d": 0.62, "Pd 4d": 0.24, "In 5s": 0.042, "In 5p": 0.87}}, "structure": {"cell": {"a": 13.247, "b": 4.475, "c": 17.491, "beta": 107.31}, "sites": [["Ba", "4i", 0.0143, 0, 0.3927], ["Ba", "4i", 0.1165, 0, 0.9208], ["Ba", "4i", 0.2385, 0, 0.2419], ["Pd", "4i", 0.2958, 0, 0.6201], ["In", "4i", 0.308, 0, 0.46], ["In", "4i", 0.4008, 0, 0.9213], ["In", "4i", 0.4712, 0, 0.7628]], "relaxed_in": "r²SCAN", "starting_structure": "a calculated one from the Alexandria database"}, "ground_state": {"method": "r²SCAN", "program": "our DFT code", "energy_above_hull_meV_per_atom": 44, "magnetic_order": "none"}, "notes_on_the_results": {"notes": ["Within 1.5 eV of the Fermi level the density of states, per eV and atom and averaged over about 0.1 eV, is highest (1.16) at +1.05 eV. Within 1.5 eV of the Fermi level it is lowest (0.48) at the lower end of that range."]}, "run_times": {"this_property": ["Our DFT code, r²SCAN single point with density of states, 2 runs (14 atoms, 9×9×9 k-mesh, 16×16×16 k-mesh for the density of states): 6.5 to 7.1 min each on 16 vCPUs (AMD EPYC).", "Of these, the runs added for the analysis of the shells (methods run: r²SCAN) used 1.7 vCPU-hours.", "Of these, the runs added for the analysis of the Fermi level (methods run: r²SCAN) used 1.9 vCPU-hours.", "A calculation may also rest on runs that weren't added for it."]}}